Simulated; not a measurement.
{"formula": "ZrSnF6", "space_group": "Cmme", "property": "orbital make-up of the electronic states", "method": {"name": "r²SCAN+rVV10, with Löwdin's projections of the states", "program": "our DFT code", "known_error": "In our tests on 61 crystals, our DFT code and VASP agreed within 0.05 eV on a centre and 1 point on a share nine times in ten, but another choice of orbitals often changes a share by 10 to 60% of itself, and typically moves a centre by 0.1 eV, or by 0.3 for an early metal's d and 0.7 for a metal's p."}, "notes": ["Our DFT code projects the states on free atoms' orbitals, made orthogonal by Löwdin's method, and our own script averages over energy, so counts and shares are approximate.", "A shell's centre is the mean energy of the middle 80% of its filled states, over all its element's atoms, and its marks are the means around their 10% and 90% points. Its count includes its share of the bonds, so a formally empty shell has one too.", "What a shell has below the lowest energy that is counted, as in the 2s bands of N, O and F, is left out, so its count can be short.", "Energies are from the valence-band top, and states are counted down to −12 eV, or −17 for Sn 5s. A shell may have gaps between its marks, so its centre is a mean and needn't be a level. Weight in a distant band can pull a mark far out, and the centre too.", "The shares of the highest filled and the lowest empty state are means over any states that are degenerate with them. Those within 0.3 eV can differ, since a flatter band nearby can outweigh that state.", "The rest of the states lies in shells that aren't named, such as most elements' outer s, or in no orbital, as between the atoms. Most metals' empty p shells aren't projected on, so their neighbours' counts and shares take in part of that weight.", "These states are calculated without spin–orbit coupling, which would split Sn 5p.", "The remaining notes are on the crystal's structure and ground state.", "The gap of a halide in r²SCAN+rVV10 is typically 25 to 35% too narrow, by our tests."], "caution": "The crystal's structure or ground state is in some doubt; see the notes after the results.", "structure": {"cell": {"a": 7.385, "b": 11.405, "c": 5.23}, "sites": [["Zr", "4a", 0.25, 0, 0], ["Sn", "4g", 0, 0.25, 0.4847], ["F", "8m", 0, 0.0626, 0.8222], ["F", "16o", 0.1813, 0.1319, 0.2494]], "relaxed_in": "r²SCAN+rVV10", "starting_structure": "a guess, made by putting other elements into another crystal's structure, and relaxing or resizing it with learned potentials"}, "values": {"filled_shells": {"Zr 4d": {"electrons_per_atom": 1.5, "centre_eV": -5.03, "lower_mark_eV": -6.0, "upper_mark_eV": -3.1}, "Sn 5s": {"electrons_per_atom": 1.8, "centre_eV": -2.61, "lower_mark_eV": -7.2, "upper_mark_eV": -0.2}, "Sn 5p": {"electrons_per_atom": 0.7, "centre_eV": -4.33, "lower_mark_eV": -6.0, "upper_mark_eV": -0.5}, "F 2p": {"electrons_per_atom": 5.6, "centre_eV": -3.86, "lower_mark_eV": -5.7, "upper_mark_eV": -2.6}}, "shares_within_0.3_eV_of_the_valence_band_top_percent": {"Sn 5s": 55, "F 2p": 35, "Sn 5p": 6, "Zr 4d": 2, "the rest": 2}, "shares_within_0.3_eV_of_the_conduction_band_bottom_percent": {"Zr 4d": 65, "Sn 5p": 19, "F 2p": 11, "the rest": 6}, "shares_of_the_highest_filled_state_percent": {"Sn 5s": 58, "F 2p": 34, "Sn 5p": 6, "Zr 4d": 1, "the rest": 2}, "shares_of_the_lowest_empty_state_percent": {"Sn 5p": 60, "Zr 4d": 24, "F 2p": 7, "the rest": 9}}, "ground_state": {"method": "r²SCAN+rVV10", "program": "our DFT code", "energy_above_hull_meV_per_atom": 7, "magnetic_order": "none"}, "notes_on_the_results": {"notes": ["The remaining notes are on the crystal's structure and ground state.", "The crystal lies 7 meV per atom above another structure of this formula, a measured one (COD 1567866) in space group P2/c."]}, "run_times": {"this_property": ["Our DFT code, r²SCAN+rVV10 single point with density of states (16 atoms, 80 k-points, 891-point k-mesh for the density of states): 22 s on 16 vCPUs (Intel Xeon)."]}}